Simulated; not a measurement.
{"formula": "SrFeF6", "space_group": "P-1", "property": "magnetocrystalline anisotropy and orbital moments", "method": {"name": "r²SCAN with spin–orbit coupling, in the projected form, by second variation", "program": "dft", "known_error": "Our tests hardly cover such a crystal, and so don't give its error. r²SCAN has no unique form for spins that can tilt. On 60 random magnets with small cells, in the DFT code but with older PAW data and coarser k-meshes, the spin–orbit part in its multicollinear form, which we trust less, differed from the projected form's by a median of 21%, and had the other sign for 6. In the projected form, second variation came within 10% of self-consistent runs for 56 of the 58 of those that had both."}, "notes": ["These values belong to the calculated collinear order, which may well not be the real one, and another order would have others.", "The anisotropy field is 2K/M, the magnetic hardness is √(K/μ₀M²), and the bound on the energy product is for a coercivity as large as that field.", "None of the insulators with first-row d³ or high-spin d⁵ ions that we set against measurement had a measured anisotropy over 0.3 meV per magnetic atom. Where the calculated one was larger, PBE and r²SCAN have differed by as much as a factor of two or three.", "An element's sites are numbered as they come in the structure.", "The remaining notes are on the crystal's structure and ground state.", "In our tests on five chlorides and bromides, the gap in r²SCAN with a U was up to 1.5 eV too narrow. We have tested no fluoride, whose gap may be several eV too narrow.", "r²SCAN+U can choose the wrong magnetic order, or give one to a crystal that really has none."], "caution": "Some of these results are doubtful; see the notes after them.", "values": {"anisotropy_constant_MJ_per_m3": 0.83, "anisotropy_energy_meV_per_magnetic_atom": 0.52, "easy_axis": "[−0.49 0.93 1]", "hard_axis": "[0.80 1 −0.18]", "direction_is_clear_of_the_known_error": null, "anisotropy_field_T": 4.5, "magnetic_hardness_parameter": 2.21, "bound_on_the_energy_product_kJ_per_m3": 43, "spin_magnetisation_T": 0.46, "orbital_moments_μB": {"spins along [−0.49 0.93 1]": {"Fe": -0.005, "F3": 0.0, "F2": 0.003, "F1": 0.003}, "spins along [1 −0.23 0.85]": {"Fe": 0.004, "F3": 0.002, "F2": 0.002, "F1": 0.0}}}, "structure": {"cell": {"a": 4.496, "b": 4.64, "c": 5.033, "alpha": 98.95, "beta": 100.94, "gamma": 96.53}, "sites": [["Sr", "1a", 0, 0, 0], ["Fe", "1h", 0.5, 0.5, 0.5], ["F", "2i", 0.1837, 0.5812, 0.2473], ["F", "2i", 0.2516, 0.1957, 0.5422], ["F", "2i", 0.4163, 0.7575, 0.8063]], "relaxed_in": "r²SCAN+U (U = 2.5 eV on Fe)", "starting_structure": "a guess, made by putting other elements into a structure that a learned potential had relaxed, and scaling its cell"}, "ground_state": {"method": "r²SCAN+U", "program": "dft", "energy_above_hull_meV_per_atom": 0, "magnetic_order": "ferromagnetic", "kind_of_order_is_decided_in_this_method": false}, "notes_on_the_results": {"notes": ["These values may be far off, even in sign, since it is an insulator whose Fe has 4 of one spin's d orbitals, and none of the other's, over 80% full.", "Spin–orbit coupling is added to the collinear state by second variation. In r²SCAN the spin moments within atomic spheres are Fe 3.12, F3 0.13, F2 0.03, F1 0.08 μB. This calculation leaves out the U, so its moments and gap differ from the ground state's. Without spin–orbit coupling, and on a rough k-mesh, the gap is about 0.4 eV.", "The easiest direction comes out as [−0.49 0.93 1]. Spins along [1 −0.23 0.85] cost 0.52 meV per magnetic atom more, and along [0.80 1 −0.18], the hardest, 1.18. The barrier between the first two is K = 0.83 MJ/m³.", "In meV per magnetic atom, the energy along [1 −0.23 0.85] less that along [−0.49 0.93 1] is made of +0.52 from spin–orbit coupling in second variation and +0.00 from the dipolar fields between the atoms (without a sample's shape). Half the change in each element's spin–orbit energy is Sr +0.00, Fe +0.61, F −0.08. That splits what two elements cause together equally between them, and would add up to the first part if second order were exact.", "Orbital moments are means over a site's atoms, projected on orthogonalised (Löwdin) atomic orbitals, in second variation, and positive where parallel to the atom's spin.", "The dipolar part is summed over the spin density of the run without spin–orbit coupling. It leaves out each atom's field on itself, taking an atom to be all the points that lie nearest to it. With touching spheres as the atoms, it would be +0.01 meV per magnetic atom, in place of +0.00.", "In its projected form, r²SCAN sees the spin density only along the direction that is being tested, so a tilt of the spins away from that direction has no exchange field.", "The finest k-mesh has 1,152 points, with a smearing of 0.05 eV. The directions are compared by their free energies at that smearing. The PAW data and the cutoff, of 627 eV, are the defaults of the DFT code.", "The anisotropy is for 0 K, and includes the dipolar energy. We haven't tested the orbital moments against measurements. The anisotropy belongs to the distorted crystal, and can be quite different in space group R-3, with which the relaxation began.", "The remaining notes are on the crystal's structure and ground state.", "The crystal's relaxation began in space group R-3 with 8 atoms in the primitive cell, and didn't keep that symmetry.", "The magnetic order is undecided, since the lowest states are too close to rank with confidence."]}, "run_times": {"this_property": ["r²SCAN single point (8 atoms, 144 k-points, spin-polarised): 13 s on 4 vCPUs (Intel Xeon).", "NumPy and SciPy, dipolar sum over the spin density: 2 s on 4 vCPUs (Intel Xeon).", "r²SCAN single point with force-theorem magnetic anisotropy, continued from the converged state (8 atoms, 144 k-points, 1,152-point k-mesh for the non-self-consistent bands, spin-polarised): 2.4 min on 4 vCPUs (Intel Xeon).", "Together these used 10 vCPU-minutes."]}}